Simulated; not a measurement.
{"formula": "Li2AgAsSe4", "space_group": "I-4", "property": "band gap", "method": {"name": "HSE06, without phonons or spin–orbit coupling, but for the values that name the coupling", "program": "dft", "known_error": "In our tests on 80 compounds of Cu or Ag, HSE06 missed the measured gap by 0.35 eV on average, and was usually too narrow."}, "notes": ["Coordinates of k are in the reciprocal axes of the conventional cell."], "values": {"band_gap_eV": 1.87, "gap_type": "indirect", "valence_top_at": "Γ", "conduction_bottom_at": "zone-boundary point k = (0.5, 0.5, 0)", "least_direct_gap_eV": 1.95, "least_direct_gap_at": "zone-boundary point k = (0.5, 0.5, 0)", "band_gap_with_spin_orbit_eV": 1.79}, "structure": {"cell": {"a": 5.911, "c": 11.142}, "sites": [["Li", "2a", 0, 0, 0], ["Li", "2c", 0, 0.5, 0.25], ["Ag", "2b", 0, 0, 0.5], ["As", "2d", 0, 0.5, 0.75], ["Se", "8g", 0.2209, 0.2627, 0.8705]], "relaxed_in": "r²SCAN+rVV10", "starting_structure": "a calculated one from the Alexandria database"}, "ground_state": {"method": "r²SCAN+rVV10", "program": "dft", "energy_above_hull_meV_per_atom": 53, "band_gap_eV": 1.22, "magnetic_order": "none"}, "notes_on_the_results": {"notes": ["The gap with spin–orbit coupling is HSE06's, less the 0.08 eV that the coupling takes from the gap in r²SCAN on this structure."]}, "run_times": {"this_property": ["HSE06 single point with band energies (8 atoms, 75 k-points, bands at 5 k-points): 37 s on 16 vCPUs (Intel Xeon).", "r²SCAN single point, 2 runs (8 atoms): 8 s (4×4×4 k-mesh) and 14 s (200 k-points) on 4 vCPUs (Intel Xeon).", "r²SCAN single point with band energies, 2 runs (8 atoms, 4×4×4 k-mesh): 11 s (bands at 19 k-points) and 20 s (bands at 63 k-points) on 4 vCPUs (Intel Xeon).", "r²SCAN+SOC single point with band energies (8 atoms, 4×4×4 k-mesh, with a search for the band edges over many further k-points): 14 s on 16 vCPUs (AMD EPYC).", "Together these used 17 vCPU-minutes.", "Of these, the runs added for a study of the band edges with spin–orbit coupling (methods run: r²SCAN, r²SCAN+SOC) used 7.3 vCPU-minutes.", "A calculation may also rest on runs that weren't added for it."]}}